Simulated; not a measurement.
{"formula": "LaScGa2", "space_group": "Fm-3m", "property": "Bader charges", "method": {"name": "r²SCAN, with Bader's analysis of the density", "program": "our DFT code", "known_error": "In our tests on over 100 crystals, our DFT code's and VASP's mean charges of an element differed by 0.01 e in the median, and by about 0.3 e at most, in perchlorates, where our DFT code's match a calculation with all the electrons."}, "notes": ["A Bader charge is not an oxidation state: in a salt it's usually smaller, and in an alloy it also counts how the atoms share the space.", "Our own script averages the atoms' charges, and gives any maximum of the density on a bond between two like atoms of a non-metal or metalloid to those atoms.", "Electrons between the atoms, as in an electride, count as an atom's unless the density has a maximum there."], "structure": {"cell": {"a": 7.151}, "sites": [["La", "4a", 0, 0, 0], ["Sc", "4b", 0.5, 0.5, 0.5], ["Ga", "8c", 0.25, 0.25, 0.25]], "relaxed_in": "r²SCAN", "starting_structure": "a calculated one from the Alexandria database"}, "values": {"mean_charges_e": {"La": 1.15, "Sc": 1.4, "Ga": -1.27}, "mean_basin_volumes_Å3": {"La": 23.0, "Sc": 13.8, "Ga": 27.3}}, "ground_state": {"method": "r²SCAN", "program": "our DFT code", "energy_above_hull_meV_per_atom": 126, "magnetic_order": "none"}, "run_times": {"this_property": ["Our DFT code, r²SCAN single point with Bader charges (4 atoms, 13×13×13 k-mesh): 17 s on 4 vCPUs (Intel Xeon)."]}}